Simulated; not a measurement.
{"formula": "La2Pd6AlB", "space_group": "R-3m", "property": "plasma frequency and Fermi velocity", "method": {"name": "r²SCAN", "program": "The DFT code and BoltzTraP2 26.3.1", "known_error": "In our tests on 28 metals, its plasma frequencies missed the measured ones by 13% in the median and were mostly too high, most of all in the magnets Fe and FeSn, at 1.7 and 2.6 times the measured."}, "notes": ["BoltzTraP2 interpolated the bands from 1030 irreducible k-points. The sums over the Fermi surface are at 300 K, without spin–orbit coupling. The plasma frequency is Drude's, unscreened. All electrons are taken to have one mean free path λ, which isn't calculated. Correlations that make electrons heavier are left out."], "structure": {"cell": {"a": 5.787, "c": 19.126}, "sites": [["La", "6c", 0, 0, 0.2722], ["Pd", "18h", 0.1612, 0.8388, 0.1041], ["Al", "3a", 0, 0, 0], ["B", "3b", 0, 0, 0.5]], "relaxed_in": "r²SCAN", "starting_structure": "a calculated one from the Alexandria database"}, "values": {"plasma_frequency_eV": 2.89, "rms_fermi_velocity_1e5_m_per_s": 4.1, "resistivity_times_mean_free_path_1e-16_ohm_m2": 26.7, "lowest_plasma_frequency_eV": 2.73, "highest_plasma_frequency_eV": 3.18, "resistivity_times_mean_free_path_along_best_axis_1e-16_ohm_m2": 21.7, "resistivity_times_mean_free_path_along_worst_axis_1e-16_ohm_m2": 30.1}, "ground_state": {"method": "r²SCAN", "program": "dft", "energy_above_hull_meV_per_atom": 86, "magnetic_order": "none"}, "notes_on_the_results": {"notes": ["The plasma frequency is 2.73 eV in the ab plane and 3.18 along c, with a root mean square of 2.89. On their own k-mesh, these sums have 0.35 states per eV and atom at the Fermi level.", "The resistivity times λ is 30.1 × 10⁻¹⁶ Ω m² in the ab plane and 21.7 along c, with a harmonic mean of 26.7."]}, "run_times": {"this_property": ["r²SCAN single point with band energies (10 atoms, 245 k-points, bands at 55 k-points): 21 s on 4 vCPUs (Intel Xeon).", "r²SCAN single point with band energies, 6 runs (10 atoms, 245 k-points): from 8 s (bands at 144 k-points) to 28 s (bands at 1,030 k-points) on 16 vCPUs (AMD EPYC), summing to 1.7 min.", "BoltzTraP2, band interpolation and Boltzmann transport, 4 runs (10 atoms, 5 bands): from 4 s (55 irreducible k-points) to 8 s (1,030 irreducible k-points) on 4 vCPUs (Intel Xeon), summing to 22 s.", "Together these used 30 vCPU-minutes."]}}